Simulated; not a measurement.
{"series": "Guests put into the same voids of amorphous Ti₄₂C₁₇N₄₁, in which only the guest changes", "guest": "Si", "host": "amorphous Ti₄₂C₁₇N₄₁", "what": "One extra Si atom, put in turn into each cell's roomiest void and the roomiest that lies 4.5 Å or more from that, and the lowest way that was found out of the place in which it comes to rest. That can be the site of a host atom, which it has pushed away. These are single hops, often uphill or with neighbours moving too, and not a path across the film.", "method": "Plane-wave PAW DFT in our DFT code, in neutral cells at the host's own lattice, with a Gaussian smearing of 0.1 eV and no vibrational terms. r²SCAN relaxed the atoms to about 0.025 eV/Å, and ran climbing-image elastic bands to 0.06, at the one k-point (¼, ¼, ¼) and without the program's default test that a top has only one unstable direction. Its energies are single points with a search for lower electronic states, on a shifted 2×2×2 mesh, with a smooth cutoff centred on 510 eV, and are extrapolated to no smearing. PBEsol and RPBE have the same structures, scaled to the host's volume in that functional, with no relaxation or search of their own, so a very low barrier can come out negative. They start from r²SCAN's state, or for a foreign guest from V to Ni afresh, with a moment on it.", "search": "The learned potential PET-MAD-S 1.6 let the guest fall, up to six times, to any lower state that it found within 2 Å or behind a barrier under 0.3 eV. It then pulled it in up to 16 directions until it rested in a well 2 Å or more away, and relaxed up to six of those paths. r²SCAN ran up to four of the lowest. From r²SCAN's start, another learned potential then made bands to up to 32 points around the guest, and r²SCAN ran up to three of the lowest. Where r²SCAN met a lower start, both searches proposed again from there, for up to six rounds in all. r²SCAN's lowest band from the last start that moves the guest 1.8 Å or more is given, with any that ends in a well preferred.", "definitions": "The solution energy is the cell's with the guest, less the host's and that of an atom of the guest's element. Where the host relaxed to a lower state once the guest was taken out, that state is the reference (host_settled_by_eV). The barrier is the path's top over its start, and the top over the element is the sum of those two. Any settling of the glass along the path counts in its top and end. An element's reference is its crystal, relaxed in each functional: diamond-type Si. A rate is (kT/h) exp(−barrier/kT), with that prefactor assumed, for a guest that is already at the start. It ignores the hop back, and so is no rate of diffusion. Neighbours lie within 0.45 Å of the sum of the two covalent radii. Charges and volumes are Bader's, and are null where the program warned of unstable basins at or beside the guest, and for Be, whose charges proved erratic. Moments are Hirshfeld's, and in a host that is otherwise no magnet a small one on the cell alone may be an artefact. atoms_near lists those within 3.6 Å of the guest, by their x, y and z from it in Å. band is at the one k-point, and gives each image's distance of the guest from its start in Å, and its energy in eV. Of the other bands, an unfinished one was usually stopped as too high, so its top is no saddle, and one to no well ends under 0.05 eV below its top. band's_warnings are the program's own codes. estimated_change_at_a_relaxed_volume_eV comes from the pressures and the bulk modulus, and isn't included in any value.", "lab_check": "This missed its check. It rests on three loose measurements of Cu's activation energy, with a mark of 25% on average. The last probably includes the energy of solution, and our mean top over the element is 58% under it. We found no value that we could use for amorphous Ta–N, Ta–Si–N, Ti–Si–N, W–N or a carbide. In 32 scored cases in metallic glasses the same barrier was on average 53% off, and too low in all. So these single hops' barriers and rates shouldn't be taken for those of long-range diffusion. No solution energy was checked.", "known_errors": "Sites differ, so in nitrides and carbides a case's mean solution energy has a standard error of about 0.24 eV (34% of its typical size), and its mean barrier one of 0.23 eV (18%). In other hosts those are 0.16 eV (26%) and 0.18 eV (16%). A missed path leaves a barrier too high, and a missed site leaves a solution energy too high and usually its barrier too low. A settling of the glass that no run exposed counts as binding, and leaves a solution energy too low. The later rounds of the search lowered the first round's top by over 0.1 eV in 161 of 791 voids. In 5% of hops the motion across the top is chiefly the host's, so the barrier of the guest's own step may differ. In 15 cases, a search twice as hard from another seed moved 90 solution energies by a mean of 0.24 eV (31% of their mean size): 22 down and 14 up by over 0.1 eV, and at worst by 2.0. It moved 88 barriers by a mean of 0.29 eV (22% of their mean size): 22 down and 24 up by over 0.1 eV, and at worst by 2.5. It moved those 15 cases' mean barriers by a mean of 0.16 eV (12% of their mean size). Going from the one k-point to the mesh moved 1309 barriers of voids and vacancies by a mean of 0.05 eV (5% of their mean size), and a 3×3×3 mesh then moved 16 voids' barriers by a mean of 0.02 eV (1% of their mean size). VASP's r²SCAN, on the same structures, differed from 23 barriers by a mean of 0.005 eV (0.5% of their mean size). The test of a top's order left 13 voids' barriers unchanged, 12 of them in metallic glasses. Three more, in trial cells of nitrides, gave no comparison, as the repeat found a lower start. No larger cell was tried.", "the_host": {"cells": "3 periodic cells with no surface, chosen from four or five for a low energy and no strong Bragg peak, though so small a cell can be partly ordered or demixed. Learned potentials quenched them from the melt (NEP89, under 1 GPa, at about 100 K/ps; PET-MAD-S 1.6 at about 800 K/ps), with springs to keep hot anions from pairing. The learned PET-MAD-S 1.6 annealed each briefly and kept whichever of 380 or more local disturbances, swaps of unlike atoms among them, lowered it, and r²SCAN relaxed it to about zero stress. Such a glass can still settle further, and a deposited film can be more porous, less pure or crystalline.", "atoms_in_a_cell": {"C": 20, "N": 50, "Ti": 50}, "in_r²SCAN_without_spin": {"density_g_cm3": 4.28, "one_cell's_rough_bulk_modulus_GPa": 150, "states_at_the_Fermi_level_per_eV_and_atom": 0.25, "mean_Bader_charges_e": {"C": -0.75, "N": -1.59, "Ti": 1.89}}}, "over_the_voids": {"solution_energy_eV": {"count": 6, "mean": {"r²SCAN": 0.4, "PBEsol": -0.22, "RPBE": 0.47}, "r²SCAN's_range": [-0.91, 1.02], "r²SCAN's_standard_error": 0.28, "methods'_agreement_beyond_0.05_eV": {"on_each_member's_sign": {"agree": 4, "disagree": 2}, "on_each_pair's_order": {"agree": 13, "disagree": 0, "too_close_to_tell": 2}}}, "barrier_eV": {"count": 6, "mean": {"r²SCAN": 1.03, "PBEsol": 1.0, "RPBE": 0.95}, "r²SCAN's_range": [0.63, 1.58], "r²SCAN's_standard_error": 0.16, "methods'_agreement_beyond_0.05_eV": {"on_each_member's_sign": {"agree": 6, "disagree": 0}, "on_each_pair's_order": {"agree": 11, "disagree": 3, "too_close_to_tell": 1}}}, "top_over_the_element_eV": {"count": 6, "mean": {"r²SCAN": 1.43, "PBEsol": 0.78, "RPBE": 1.42}, "r²SCAN's_range": [0.58, 1.82], "r²SCAN's_standard_error": 0.19, "methods'_agreement_beyond_0.05_eV": {"on_each_member's_sign": {"agree": 5, "disagree": 1}, "on_each_pair's_order": {"agree": 11, "disagree": 0, "too_close_to_tell": 4}}}}, "voids": [{"cell": 1, "doubts": ["Some of these results are doubtful; see the notes after them."], "solution_energy_eV": {"PBEsol": -0.21, "RPBE": 0.67}, "barrier_eV": {"PBEsol": 0.86, "RPBE": 0.62}, "top_over_the_element_eV": {"PBEsol": 0.65, "RPBE": 1.29}, "end_over_start_eV": {"PBEsol": 0.03}, "log10_of_the_hop's_rate_per_s": {"100 °C": {"r²SCAN": 2.9, "PBEsol": 1.2, "RPBE": 4.5, "spread": 3.3}, "400 °C": {"r²SCAN": 7.6, "PBEsol": 6.7, "RPBE": 8.5, "spread": 1.8}}, "in_r²SCAN": {"start's_distance_from_the_void_Å": 0.4, "at_the_start": {"neighbours": {"C": {"count": 1, "shortest_Å": 2.0, "mean_Å": 2.0}, "N": {"count": 2, "shortest_Å": 1.83, "mean_Å": 1.84}, "Ti": {"count": 4, "shortest_Å": 2.59, "mean_Å": 2.8}}, "charge_e": 1.87, "volume_Å³": 9.4, "moment_μB": 0.0, "atoms_near": "N 1.68 -0.54 0.47; N -0.09 1.58 0.96; C -0.55 0.97 -1.66; N -0.20 -1.94 -1.30; Ti -1.61 -1.99 0.37; C -1.31 2.14 0.86; C -1.64 1.78 -1.42; Ti 0.95 -0.66 -2.56; Ti 2.00 1.00 1.72; Ti 1.64 -2.45 -0.56; N -2.17 -0.07 2.13; C -2.23 2.13 -0.18; C -0.09 0.98 -3.07; Ti -0.58 -1.00 3.19; C -3.11 -0.46 1.49; Ti 3.38 0.02 -0.84; N 0.68 0.73 3.35; N -2.99 -1.44 -1.15; Ti -1.67 -1.67 -2.70"}, "host_atoms_displaced_over_1_Å_at_the_start": {}, "rise_in_the_cell's_pressure_on_insertion_GPa": -0.2, "estimated_change_at_a_relaxed_volume_eV": {"solution_energy": 0.0, "barrier": -0.01}, "at_the_top": {"neighbours": {"C": {"count": 1, "shortest_Å": 2.08, "mean_Å": 2.08}, "N": {"count": 2, "shortest_Å": 1.81, "mean_Å": 1.86}, "Ti": {"count": 4, "shortest_Å": 2.74, "mean_Å": 2.87}}, "charge_e": 1.68, "volume_Å³": 12.3, "moment_μB": 0.0, "atoms_near": "N 0.09 -1.35 -1.20; N 1.80 -0.05 0.62; C -0.37 1.47 -1.42; Ti 1.19 -0.12 -2.46; Ti 1.92 -1.95 -0.42; Ti -1.97 -1.63 1.18; C -1.27 2.48 -1.15; Ti -1.53 -1.10 -2.52; Ti 2.09 1.55 1.80; N -2.29 0.45 2.16; N -2.89 -0.90 -1.04; C 0.03 1.50 -2.86; C -0.80 2.96 1.16; N 0.54 2.94 1.40; C -1.68 2.90 0.12; Ti -0.81 -0.09 3.37; N -0.89 -1.96 2.74; C -3.23 0.24 1.41"}, "moving_most_across_the_top": "Ti, 2.8 Å from the guest", "at_the_end": {"neighbours": {"C": {"count": 2, "shortest_Å": 1.88, "mean_Å": 1.88}, "N": {"count": 2, "shortest_Å": 1.79, "mean_Å": 1.81}, "Ti": {"count": 6, "shortest_Å": 2.84, "mean_Å": 2.91}}, "charge_e": 2.83, "volume_Å³": 4.6, "moment_μB": 0.0}, "jump_Å": 2.69, "neighbours_left_behind": 5, "other_atoms_that_moved_over_1_Å": [], "band": [[0.0, 0.0], [0.3, 0.22], [0.4, 0.33], [0.7, 0.78], [1.0, 0.69], [1.6, 0.1], [1.6, -0.23], [1.8, -0.6], [1.8, 0.31], [2.3, 0.35], [2.7, -0.11]], "band's_warnings": ["neb_end_point"], "other_bands'_tops_eV": ["0.94", "0.95", "0.97", "0.97", "0.97"], "moved_with_spin": false, "rise_in_the_cell's_pressure_from_start_to_top_GPa": 0.81}, "notes_on_the_results": {"doubts": ["Between its ends the band dips 0.5 eV below both, so the barrier isn't that of leaving the lowest state on the way."]}}, {"cell": 1, "solution_energy_eV": {"r²SCAN": -0.91, "PBEsol": -1.75, "RPBE": -0.84}, "barrier_eV": {"r²SCAN": 1.49, "PBEsol": 1.66, "RPBE": 1.53}, "top_over_the_element_eV": {"r²SCAN": 0.58, "PBEsol": -0.09, "RPBE": 0.69}, "end_over_start_eV": {"r²SCAN": 1.19, "PBEsol": 1.48, "RPBE": 1.27}, "log10_of_the_hop's_rate_per_s": {"100 °C": {"r²SCAN": -7.2, "PBEsol": -9.6, "RPBE": -7.8, "spread": 2.4}, "400 °C": {"r²SCAN": 2.0, "PBEsol": 0.7, "RPBE": 1.7, "spread": 1.3}}, "in_r²SCAN": {"start's_distance_from_the_void_Å": 2.4, "at_the_start": {"neighbours": {"C": {"count": 1, "shortest_Å": 1.92, "mean_Å": 1.92}, "N": {"count": 3, "shortest_Å": 1.72, "mean_Å": 1.75}, "Ti": {"count": 4, "shortest_Å": 2.62, "mean_Å": 2.75}}, "charge_e": 3.03, "volume_Å³": 3.7, "moment_μB": 0.0, "atoms_near": "N -1.07 -1.11 -0.77; N -0.77 1.51 0.41; N 0.05 -0.78 1.62; C 1.25 0.21 -1.44; N 2.20 1.08 0.81; Ti 0.87 1.08 2.22; Ti -1.90 -1.59 1.25; Ti -2.44 0.63 -1.19; Ti 0.83 -2.01 -1.76; N 1.50 1.43 -1.94; N 1.64 -2.69 0.10; Ti 0.78 -2.70 1.99; Ti -0.53 3.35 0.68; N -3.43 -0.74 0.16; Ti 3.29 1.06 -0.82"}, "host_atoms_displaced_over_1_Å_at_the_start": {"Ti": 1}, "rise_in_the_cell's_pressure_on_insertion_GPa": 0.6, "estimated_change_at_a_relaxed_volume_eV": {"solution_energy": -0.01, "barrier": 0.0}, "at_the_top": {"neighbours": {"C": {"count": 1, "shortest_Å": 2.14, "mean_Å": 2.14}, "N": {"count": 3, "shortest_Å": 1.71, "mean_Å": 1.85}, "Ti": {"count": 5, "shortest_Å": 2.48, "mean_Å": 2.75}}, "charge_e": 2.38, "volume_Å³": 6.2, "moment_μB": 0.0, "atoms_near": "N 0.18 1.65 -0.42; N -0.41 -1.26 -1.10; N -1.99 0.30 0.63; C 1.89 -0.50 0.86; Ti -1.58 -1.57 1.10; C 2.26 -1.00 -0.39; Ti 0.61 -0.14 2.57; Ti -1.47 2.18 0.77; N 0.22 1.71 2.15; Ti 1.71 2.19 0.94; Ti 1.40 -1.30 -2.26; Ti 1.24 2.30 -1.98; Ti -1.40 -0.53 -2.95; C 2.66 -0.56 2.02; N -1.21 -0.92 3.05; N 2.83 1.91 -0.75; C -1.03 1.53 -2.99"}, "moving_most_across_the_top": "N, 4.5 Å from the guest", "at_the_end": {"neighbours": {"C": {"count": 2, "shortest_Å": 1.91, "mean_Å": 1.97}, "N": {"count": 2, "shortest_Å": 1.73, "mean_Å": 1.73}, "Ti": {"count": 5, "shortest_Å": 2.61, "mean_Å": 2.76}}, "charge_e": 2.36, "volume_Å³": 6.5, "moment_μB": 0.0}, "jump_Å": 3.1, "neighbours_left_behind": 7, "other_atoms_that_moved_over_1_Å": ["Ti 1.5"], "band": [[0.0, 0.0], [0.4, 0.64], [1.0, 0.9], [1.1, 0.92], [1.1, 0.9], [1.1, 0.9], [1.6, 1.04], [2.5, 1.34], [2.7, 1.5], [3.1, 1.13]], "other_bands'_tops_eV": ["1.64", "2.02", "2.26 (unfinished)", "2.40 (unfinished)"], "moved_with_spin": false, "rise_in_the_cell's_pressure_from_start_to_top_GPa": -0.03}}, {"cell": 2, "solution_energy_eV": {"r²SCAN": 0.24, "PBEsol": -0.3, "RPBE": 0.5}, "barrier_eV": {"r²SCAN": 1.58, "PBEsol": 1.47, "RPBE": 1.39}, "top_over_the_element_eV": {"r²SCAN": 1.82, "PBEsol": 1.17, "RPBE": 1.88}, "end_over_start_eV": {"r²SCAN": 1.27, "PBEsol": 1.21, "RPBE": 1.0}, "log10_of_the_hop's_rate_per_s": {"100 °C": {"r²SCAN": -8.4, "PBEsol": -6.9, "RPBE": -5.8, "spread": 2.6}, "400 °C": {"r²SCAN": 1.3, "PBEsol": 2.2, "RPBE": 2.8, "spread": 1.5}}, "in_r²SCAN": {"start's_distance_from_the_void_Å": 1.1, "at_the_start": {"neighbours": {"N": {"count": 4, "shortest_Å": 1.74, "mean_Å": 1.76}, "Ti": {"count": 5, "shortest_Å": 2.72, "mean_Å": 3.01}}, "charge_e": 3.12, "volume_Å³": 3.5, "moment_μB": 0.0, "atoms_near": "N -1.30 0.90 -0.73; N -0.54 0.26 1.65; N 0.45 -1.45 -0.89; N 1.43 1.05 -0.04; C 1.36 1.61 -1.38; Ti 0.49 2.14 1.60; Ti -0.54 1.61 -2.46; N 2.21 -1.10 1.84; Ti -2.91 -0.35 -0.99; Ti 2.88 -1.21 0.01; Ti 0.84 -0.31 3.01; Ti -0.41 -1.65 -2.70; Ti -2.22 -0.84 2.38; Ti 1.95 -0.16 -2.77; N -2.13 -2.41 1.16; Ti -2.54 2.30 0.11; N -2.16 -1.11 -2.57; N 0.12 0.08 -3.59"}, "host_atoms_displaced_over_1_Å_at_the_start": {"N": 1, "Ti": 1}, "rise_in_the_cell's_pressure_on_insertion_GPa": -0.04, "estimated_change_at_a_relaxed_volume_eV": {"solution_energy": 0.0, "barrier": 0.0}, "at_the_top": {"neighbours": {"N": {"count": 3, "shortest_Å": 1.78, "mean_Å": 1.8}, "Ti": {"count": 5, "shortest_Å": 2.67, "mean_Å": 2.88}}, "charge_e": 1.84, "volume_Å³": 12.3, "moment_μB": 0.0, "atoms_near": "N 1.36 -0.34 1.09; N -1.21 0.85 1.05; N 0.75 1.48 -0.76; Ti 0.12 0.77 2.55; Ti -0.89 2.59 0.04; Ti 2.43 -0.95 -1.21; Ti 1.07 -2.23 1.63; C 0.72 2.31 -1.86; N 0.84 -1.47 -2.61; Ti 0.11 -2.89 -1.25; N -2.19 1.97 -1.21; N 1.39 2.26 1.90; N -2.83 -1.67 0.66; C 1.91 -2.76 -0.35; C -0.26 -1.59 3.06; Ti -2.90 -0.08 1.89; Ti -0.98 -0.97 -3.29; Ti 1.95 3.02 0.13"}, "moving_most_across_the_top": "Ti, 2.9 Å from the guest", "at_the_end": {"neighbours": {"N": {"count": 2, "shortest_Å": 1.67, "mean_Å": 1.69}, "Ti": {"count": 4, "shortest_Å": 2.38, "mean_Å": 2.9}}, "charge_e": 1.77, "volume_Å³": 10.1, "moment_μB": 0.0}, "jump_Å": 2.35, "neighbours_left_behind": 7, "other_atoms_that_moved_over_1_Å": ["N 1.9", "Ti 1.6", "Ti 1.2"], "band": [[0.0, 0.0], [0.1, 0.28], [0.3, 0.6], [0.5, 1.08], [0.6, 1.32], [1.1, 1.2], [1.2, 1.59], [1.2, 1.27], [1.4, 1.28], [1.6, 1.31], [2.4, 1.24]], "band's_warnings": ["neb_end_point"], "other_bands'_tops_eV": ["2.07", "2.25", "2.25 (unfinished)", "2.40 (unfinished)", "2.80 (unfinished)"], "moved_with_spin": false, "rise_in_the_cell's_pressure_from_start_to_top_GPa": 0.31}}, {"cell": 2, "solution_energy_eV": {"r²SCAN": 0.79, "PBEsol": 0.1, "RPBE": 0.8}, "barrier_eV": {"r²SCAN": 0.86, "PBEsol": 0.8, "RPBE": 0.78}, "top_over_the_element_eV": {"r²SCAN": 1.65, "PBEsol": 0.9, "RPBE": 1.58}, "end_over_start_eV": {"r²SCAN": 0.2, "PBEsol": 0.1, "RPBE": 0.15}, "log10_of_the_hop's_rate_per_s": {"100 °C": {"r²SCAN": 1.3, "PBEsol": 2.1, "RPBE": 2.3, "spread": 1.0}, "400 °C": {"r²SCAN": 6.7, "PBEsol": 7.2, "RPBE": 7.3, "spread": 0.6}}, "in_r²SCAN": {"start's_distance_from_the_void_Å": 2.7, "at_the_start": {"neighbours": {"N": {"count": 4, "shortest_Å": 1.73, "mean_Å": 1.76}, "Ti": {"count": 4, "shortest_Å": 2.69, "mean_Å": 2.9}}, "charge_e": 3.08, "volume_Å³": 3.8, "moment_μB": 0.0, "cell's_moment_μB": 1.1, "atoms_near": "N -0.46 0.75 -1.49; N 1.70 0.33 -0.25; N -0.95 -1.48 -0.03; N -0.03 0.39 1.76; Ti 1.76 -0.92 1.81; C -1.64 0.71 -2.08; Ti -2.18 0.77 1.65; Ti 1.59 1.48 -2.11; Ti 0.30 -3.01 0.23; N -1.81 2.42 0.74; N 2.17 -2.23 0.21; N -2.63 -0.24 -1.96; Ti -2.03 -2.28 -1.46; Ti 3.12 -0.88 -1.11; Ti -0.63 -0.58 3.37; Ti 1.25 1.87 2.78"}, "host_atoms_displaced_over_1_Å_at_the_start": {"C": 1, "N": 1, "Ti": 3}, "rise_in_the_cell's_pressure_on_insertion_GPa": 0.69, "estimated_change_at_a_relaxed_volume_eV": {"solution_energy": -0.01, "barrier": -0.01}, "at_the_top": {"neighbours": {"N": {"count": 3, "shortest_Å": 1.64, "mean_Å": 1.68}, "Ti": {"count": 3, "shortest_Å": 2.75, "mean_Å": 2.92}}, "charge_e": 2.95, "volume_Å³": 5.0, "moment_μB": 0.0, "atoms_near": "N -0.80 0.06 -1.42; N 1.63 0.29 -0.38; N -0.22 -0.05 1.70; N -1.63 -2.19 0.20; Ti 1.51 -1.42 1.81; N -1.98 1.90 0.68; C -1.99 0.13 -2.02; Ti -2.46 0.27 1.53; Ti 1.63 1.20 -2.33; N 1.82 -2.52 0.14; Ti 2.81 1.48 0.84; N 1.32 2.61 1.56; Ti 2.86 -1.24 -1.15; Ti 1.05 1.34 2.94; Ti -0.07 -3.40 0.30; N 2.62 0.15 2.41; Ti -0.93 -1.04 3.29; N 0.69 3.00 -1.85"}, "moving_most_across_the_top": "the guest", "at_the_end": {"neighbours": {"N": {"count": 4, "shortest_Å": 1.71, "mean_Å": 1.76}, "Ti": {"count": 4, "shortest_Å": 2.66, "mean_Å": 2.93}}, "charge_e": 3.15, "volume_Å³": 3.4, "moment_μB": 0.0, "cell's_moment_μB": 0.1}, "jump_Å": 2.17, "neighbours_left_behind": 4, "other_atoms_that_moved_over_1_Å": [], "band": [[0.0, 0.0], [0.0, 0.05], [0.1, 0.19], [0.5, 0.83], [1.0, 0.64], [1.1, 0.77], [1.4, 0.52], [1.4, 0.21], [1.5, 0.23], [1.7, 0.55], [2.2, 0.17]], "other_bands'_tops_eV": ["1.15", "1.17", "1.29 (unfinished)", "1.60 (unfinished)", "1.72 (unfinished)"], "moved_with_spin": false, "rise_in_the_cell's_pressure_from_start_to_top_GPa": 0.26}}, {"cell": 3, "solution_energy_eV": {"r²SCAN": 1.02, "PBEsol": 0.73, "RPBE": 1.06}, "barrier_eV": {"r²SCAN": 0.63, "PBEsol": 0.43}, "top_over_the_element_eV": {"r²SCAN": 1.65, "PBEsol": 1.16, "RPBE": 1.55}, "end_over_start_eV": {"r²SCAN": -0.77, "PBEsol": -1.14, "RPBE": -0.84}, "log10_of_the_hop's_rate_per_s": {"100 °C": {"r²SCAN": 4.4, "PBEsol": 7.1, "RPBE": 6.3, "spread": 2.7}, "400 °C": {"r²SCAN": 8.4, "PBEsol": 9.9, "RPBE": 9.5, "spread": 1.5}}, "in_r²SCAN": {"start's_distance_from_the_void_Å": 0.3, "at_the_start": {"neighbours": {"C": {"count": 1, "shortest_Å": 1.87, "mean_Å": 1.87}, "N": {"count": 1, "shortest_Å": 1.81, "mean_Å": 1.81}, "Ti": {"count": 6, "shortest_Å": 2.54, "mean_Å": 2.76}}, "charge_e": 1.11, "volume_Å³": 12.0, "moment_μB": 0.0}, "host_atoms_displaced_over_1_Å_at_the_start": {}, "rise_in_the_cell's_pressure_on_insertion_GPa": 1.16, "estimated_change_at_a_relaxed_volume_eV": {"solution_energy": -0.03, "barrier": 0.0}, "at_the_top": {"neighbours": {"N": {"count": 3, "shortest_Å": 1.75, "mean_Å": 1.92}, "Ti": {"count": 4, "shortest_Å": 2.45, "mean_Å": 2.6}}, "charge_e": 1.5, "volume_Å³": 12.0, "moment_μB": 0.0}, "moving_most_across_the_top": "the guest", "at_the_end": {"neighbours": {"N": {"count": 4, "shortest_Å": 1.7, "mean_Å": 1.75}, "Ti": {"count": 4, "shortest_Å": 2.58, "mean_Å": 2.69}}, "charge_e": 3.11, "volume_Å³": 3.5, "moment_μB": 0.0}, "jump_Å": 2.24, "neighbours_left_behind": 4, "other_atoms_that_moved_over_1_Å": ["Ti 1.9"], "band": [[0.0, 0.0], [0.3, 0.3], [0.7, 0.54], [1.0, 0.46], [1.1, 0.12], [1.2, 0.03], [1.8, 0.05], [2.2, -0.88]], "other_bands'_tops_eV": ["0.74", "0.79", "0.86", "0.86 (unfinished)", "1.33 (unfinished)"], "moved_with_spin": false, "rise_in_the_cell's_pressure_from_start_to_top_GPa": 0.05}}, {"cell": 3, "solution_energy_eV": {"r²SCAN": 0.77, "PBEsol": 0.14, "RPBE": 0.63}, "barrier_eV": {"r²SCAN": 0.88, "PBEsol": 0.75, "RPBE": 0.87}, "top_over_the_element_eV": {"r²SCAN": 1.65, "PBEsol": 0.9, "RPBE": 1.51}, "end_over_start_eV": {"r²SCAN": 0.1, "RPBE": 0.17}, "log10_of_the_hop's_rate_per_s": {"100 °C": {"r²SCAN": 1.0, "PBEsol": 2.7, "RPBE": 1.1, "spread": 1.7}, "400 °C": {"r²SCAN": 6.5, "PBEsol": 7.5, "RPBE": 6.6, "spread": 1.0}}, "in_r²SCAN": {"start's_distance_from_the_void_Å": 3.5, "at_the_start": {"neighbours": {"N": {"count": 3, "shortest_Å": 1.74, "mean_Å": 1.77}, "Ti": {"count": 4, "shortest_Å": 2.57, "mean_Å": 2.85}}, "charge_e": 1.91, "volume_Å³": 9.4, "moment_μB": 0.0, "atoms_near": "N 0.19 0.46 -1.67; N 1.61 -0.36 0.67; N -0.22 0.97 1.49; C 2.13 -1.40 -0.03; Ti -0.72 -1.06 2.23; Ti 0.29 -2.84 -0.47; Ti -1.66 0.76 -2.34; C -1.20 1.46 2.29; Ti -2.61 -1.44 -0.01; N -2.83 0.21 -1.06; N 0.28 -2.75 1.65; Ti 1.91 0.69 2.53; Ti 1.87 1.43 -2.29; C -2.79 -0.41 1.78; Ti 0.23 -1.02 -3.27; N -0.35 -2.57 -2.41"}, "host_atoms_displaced_over_1_Å_at_the_start": {"N": 1, "Ti": 3}, "rise_in_the_cell's_pressure_on_insertion_GPa": 1.56, "estimated_change_at_a_relaxed_volume_eV": {"solution_energy": -0.06, "barrier": 0.02}, "at_the_top": {"neighbours": {"N": {"count": 3, "shortest_Å": 1.85, "mean_Å": 1.86}, "Ti": {"count": 3, "shortest_Å": 2.59, "mean_Å": 2.83}}, "charge_e": 1.83, "volume_Å³": 12.2, "moment_μB": 0.0, "atoms_near": "N -0.27 0.29 1.81; N 1.32 -1.10 0.70; N 0.31 -0.51 -1.77; N 1.12 1.95 -0.86; Ti -1.64 -0.12 -2.01; C 1.92 -2.15 0.07; Ti 1.84 0.55 -2.23; Ti -0.74 -1.75 2.25; C -1.30 0.77 2.54; Ti 1.71 -0.13 2.76; N -3.19 -0.77 -1.20; Ti 2.83 2.13 0.18; Ti -2.80 -2.21 0.07; C -2.85 -1.11 1.85"}, "moving_most_across_the_top": "the guest", "at_the_end": {"neighbours": {"N": {"count": 4, "shortest_Å": 1.72, "mean_Å": 1.75}, "Ti": {"count": 3, "shortest_Å": 2.67, "mean_Å": 2.77}}, "charge_e": 3.15, "volume_Å³": 3.5, "moment_μB": 0.0, "cell's_moment_μB": 0.6}, "jump_Å": 2.01, "neighbours_left_behind": 4, "other_atoms_that_moved_over_1_Å": [], "band": [[0.0, 0.0], [0.2, 0.12], [0.8, 0.88], [1.2, 0.16], [1.4, 0.66], [1.9, 0.65], [2.0, 0.08]], "other_bands'_tops_eV": ["0.88", "1.60", "1.67 (unfinished)", "1.75 (unfinished)", "1.13 (unfinished)"], "moved_with_spin": false, "rise_in_the_cell's_pressure_from_start_to_top_GPa": -0.35}}], "run_times": ["a search for paths on the learned potential PET-MAD-S 1.6 (121 atoms): 5,197 s on 16 vCPUs (AMD EPYC).", "r²SCAN relaxations and elastic bands in our DFT code, for a guest in a void, 9 runs (121 atoms): 57 to 108 s each on one H100.", "searches for saddles and their ends with a learned potential, and not DFT, 7 runs (121 atoms): 53 to 231 s each on one shared H100.", "r²SCAN relaxations and elastic bands in our DFT code, for a guest in a void, 6 runs (121 atoms): 1,192 to 3,947 s each on 16 vCPUs (Intel Xeon, Intel Xeon 6975P-C).", "a search for paths on the learned potential PET-MAD-S 1.6, 2 runs (121 atoms): 2,299 to 3,251 s each on 4 vCPUs (AMD EPYC).", "searches for lower electronic states, and single points in r²SCAN, PBEsol and RPBE, in our DFT code (121 atoms): 2,261 s on 16 vCPUs (AMD EPYC).", "searches for lower electronic states, and single points in r²SCAN, PBEsol and RPBE, in our DFT code, 5 runs (121 atoms): 79 to 107 s each on one H100.", "r²SCAN relaxation of an element's crystal in our DFT code (2 atoms): 6 s on 8 vCPUs (AMD EPYC).", "PBEsol relaxation of an element's crystal in our DFT code (2 atoms): 5 s on 8 vCPUs (AMD EPYC).", "RPBE relaxation of an element's crystal in our DFT code (2 atoms): 6 s on 8 vCPUs (AMD EPYC).", "searches for lower electronic states, and single points in r²SCAN, PBEsol and RPBE, in our DFT code, 3 runs (120 atoms): 31 to 37 s each on one H200."]}